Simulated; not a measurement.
{"formula": "Y4Se5S", "space_group": "C2/m", "property": "Bader charges", "method": {"name": "r²SCAN+rVV10, with Bader's analysis of the density", "program": "our DFT code", "known_error": "In our tests on over 100 crystals, our DFT code's and VASP's mean charges of an element differed by 0.01 e in the median, and by about 0.3 e at most, in perchlorates, where our DFT code's match a calculation with all the electrons."}, "notes": ["Sites are numbered by element in the order of the structure's list, and are given only where an element's atoms differ by 0.05 e or more.", "A Bader charge is not an oxidation state: in a salt it's usually smaller, and in an alloy it also counts how the atoms share the space.", "Our own script averages the atoms' charges, and gives any maximum of the density on a bond between two like atoms of a non-metal or metalloid to those atoms."], "caution": "The crystal's structure or ground state is in some doubt; see the notes after the results.", "values": {"mean_charges_e": {"Y": 1.97, "Se": -1.28, "S": -1.48}, "charges_of_unlike_sites_e": {"Se1": -1.29, "Se2": -1.23, "Se3": -1.32}, "mean_basin_volumes_Å3": {"Y": 15.2, "Se": 37.4, "S": 29.7}}, "structure": {"cell": {"a": 17.724, "b": 4.054, "c": 8.066, "beta": 106.71}, "sites": [["Y", "4i", 0.1785, 0, 0.6216], ["Y", "4i", 0.4958, 0, 0.2426], ["Se", "2a", 0, 0, 0], ["Se", "4i", 0.3355, 0, 0.1547], ["Se", "4i", 0.3389, 0, 0.6412], ["S", "2c", 0, 0, 0.5]], "relaxed_in": "r²SCAN+rVV10", "starting_structure": "a calculated one from the Alexandria database"}, "ground_state": {"method": "r²SCAN+rVV10", "program": "our DFT code", "energy_above_hull_meV_per_atom": 93, "magnetic_order": "none"}, "notes_on_the_results": {"notes": ["The remaining notes are on the crystal's structure and ground state.", "In r²SCAN+rVV10, a gap as narrow as this crystal's is often half the real one, or less."]}, "run_times": {"this_property": ["Our DFT code, r²SCAN+rVV10 single point with Bader charges (10 atoms, 160 k-points): 14 s on 16 vCPUs (AMD EPYC)."]}}